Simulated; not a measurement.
{"material": "amorphous Ge₄₀S₂₉Se₁₉Te₁₂", "family": "selector and phase-change alloys", "design": {"base": "Ge", "second": "Te", "second_percent": 12, "third": "Se", "third_percent": 19, "fourth": "S", "fourth_percent": 29}, "nominal_atomic_percent": {"Ge": 40.0, "S": 29.0, "Se": 19.0, "Te": 12.0}, "method": "One cell of this glass, which learned potentials quenched from the melt and DFT then relaxed. One cell's values scatter about the glass's. The melts were cooled under a load, which was chosen to bring six trial glasses near their measured densities. So fast a quench leaves more disorder than a real glass has, and the composition may really crystallise or unmix. VASP then calculated the cells in r²SCAN+rVV10 at one k-point, without spin. A cell counts as relaxed if no force is over 0.15 eV/Å. A learned potential proposes how the ions follow a strain or a field, and directions in which it slides are pinned. That can leave one cell's modulus a fifth too high. The moduli are Voigt's averages, an upper bound. Neighbours are counted within 0.4 Å of the sum of their covalent radii but not across four-membered rings, and their means are over the atoms. The mean bond length averages each kind of bond's median. The formation energy is from the elements' crystals and molecules, whose runs had their own cutoff and k-meshes, with no correction. The electrons' responses are plain r²SCAN's. The spectrum is of independent electrons on a finer mesh, with the empty bands raised by HSE06's shift. Tauc's line is fitted where α is 100,000 to 400,000 per cm. The index is at 1550 nm, from that spectrum alone. The index leaves out the defects' absorption, below the Tauc gap or under 0.25 eV in r²SCAN. A nearly gapless cell's index can be a fifth from the others'.", "check_against_measurements": {"summary": "Against measurements on chalcogenide films and glasses, this method's mean error, and its root-mean-square error in a change, were: density 3% low and 4% (32 cases, and 1 with no value); Young's modulus 14% low and 20% (32 cases); index 7% high and 11% (18 cases); dielectric constant κ 4% high and 24% (8 cases, and 2 with no value); Tauc gap 22% low and 29% (27 cases). Over amorphous materials of all sorts, they were 1% high and 2% for 50 bond lengths, and 1% high and 13% for 53 coordination numbers. Between like materials the Tauc gap did no better than predicting no change. There were too few cases to judge dielectric constant κ. No formation energy or thermal conductivity was compared.", "properties": {"density": {"bar": "met", "least_change_taken_as_resolved": "10%"}, "Young's modulus": {"bar": "missed, with an error in a change of 20%, against a bar of 13% and 44% for predicting no change", "least_change_taken_as_resolved": "22%"}, "refractive index": {"bar": "missed, with an error in a change of 11%, against a bar of 3.5% and 22% for predicting no change", "least_change_taken_as_resolved": "13%"}, "mean bond length": {"bar": "missed, with an error in a change of 2.7% among films, against a bar of 2% and 22% for predicting no change", "least_change_taken_as_resolved": "4%"}, "mean coordination number": {"bar": "missed, with an error in a change of 13% (15% among films), against a bar of 10% and 69% for predicting no change", "least_change_taken_as_resolved": "17%"}}, "failed": {"Tauc gap, between like materials": "an error in a change of 29%, against a bar of 9% and 24% for predicting no change"}}, "atoms_in_the_cell": {"Ge": 40, "S": 29, "Se": 19, "Te": 12}, "density_g_per_cm3": 4.101, "youngs_modulus_gpa": 28.395, "mean_coordination": 2.8, "mean_bond_length_angstrom": 2.387, "formation_energy_ev_per_atom": -0.166, "bulk_modulus_gpa": 18.723, "shear_modulus_gpa": 11.383, "failures": [], "structure_from_the_learned_potential": {"cubic_cell_side_angstrom": 14.013, "positions_angstrom": {"Ge": [[1.363, 5.12, 2.841], [2.497, 11.331, 9.331], [13.496, 3.088, 0.771], [0.823, 1.355, 2.118], [9.696, 8.361, 12.367], [12.556, 4.64, 7.252], [7.662, 11.538, 12.843], [12.668, 1.048, 5.019], [7.948, 0.578, 1.08], [6.482, 3.876, 12.925], [1.745, 11.946, 1.479], [2.981, 3.243, 13.485], [7.805, 4.335, 6.069], [2.466, 8.511, 2.639], [12.812, 13.039, 10.427], [1.475, 5.049, 6.954], [4.431, 3.028, 7.389], [5.029, 13.373, 7.946], [8.551, 6.83, 5.602], [1.126, 6.813, 13.566], [13.31, 8.522, 0.503], [7.522, 9.173, 2.587], [4.133, 11.444, 4.879], [5.437, 11.968, 1.556], [4.779, 6.461, 6.845], [8.614, 5.19, 13.225], [0.318, 11.896, 12.025], [10.277, 9.091, 4.85], [12.025, 13.445, 8.126], [7.371, 4.117, 2.452], [10.09, 1.536, 1.98], [8.299, 1.679, 6.158], [11.931, 7.959, 8.551], [0.644, 8.557, 10.584], [4.921, 6.464, 4.241], [4.725, 1.625, 10.779], [9.872, 11.241, 10.023], [10.862, 1.625, 8.38], [5.008, 9.672, 7.531], [13.34, 10.046, 3.343]], "S": [[9.231, 8.66, 6.797], [7.232, 12.998, 2.44], [13.388, 6.855, 10.016], [6.134, 4.276, 4.383], [2.62, 6.52, 1.273], [2.441, 12.097, 11.418], [9.062, 10.537, 3.725], [12.264, 10.032, 5.285], [3.576, 1.226, 12.665], [5.532, 13.65, 10.092], [8.646, 1.56, 8.427], [13.721, 5.931, 5.846], [13.586, 13.704, 6.562], [6.766, 7.902, 4.571], [13.264, 5.032, 1.859], [0.274, 3.734, 8.314], [0.143, 8.001, 2.971], [10.588, 9.103, 10.318], [12.248, 10.388, 1.489], [5.272, 10.311, 3.041], [6.643, 2.671, 11.047], [0.201, 2.347, 4.179], [10.24, 6.982, 4.081], [3.507, 9.425, 5.943], [4.434, 4.817, 12.967], [5.603, 11.016, 13.552], [10.802, 12.775, 11.363], [4.336, 10.141, 9.592], [6.148, 7.851, 7.999]], "Se": [[13.27, 9.763, 12.196], [2.737, 3.041, 1.893], [3.138, 2.583, 9.308], [7.984, 13.924, 12.845], [6.263, 2.356, 1.115], [9.38, 10.247, 13.843], [1.002, 11.7, 3.744], [3.61, 13.434, 1.807], [0.225, 13.136, 0.042], [2.304, 9.894, 0.539], [0.649, 10.028, 8.679], [5.588, 1.166, 6.393], [2.79, 6.541, 8.196], [11.282, 2.746, 6.192], [9.522, 3.504, 3.239], [2.708, 12.993, 7.625], [2.988, 3.731, 5.641], [7.575, 11.054, 10.514], [6.153, 4.641, 7.944]], "Te": [[7.658, 7.039, 11.516], [11.299, 6.857, 13.731], [7.212, 6.318, 1.235], [13.79, 1.318, 10.965], [6.521, 11.625, 6.653], [11.043, 13.673, 3.548], [10.462, 5.623, 8.381], [2.791, 7.713, 11.692], [11.228, 2.175, 13.796], [11.654, 3.008, 10.413], [10.206, 11.743, 7.518], [0.716, 4.227, 12.604]]}}, "structure_relaxed_by_dft": {"cubic_cell_side_angstrom": 14.062, "positions_angstrom": {"Ge": [[1.459, 5.163, 2.825], [2.56, 11.296, 9.357], [13.542, 3.183, 0.749], [0.748, 1.391, 2.075], [9.688, 8.431, 12.382], [12.557, 4.673, 7.258], [7.727, 11.61, 12.853], [12.67, 1.169, 5.047], [7.994, 0.601, 1.002], [6.531, 3.949, 12.918], [1.796, 12.004, 1.458], [2.998, 3.172, 13.497], [7.887, 3.888, 5.896], [2.485, 8.578, 2.615], [12.908, 13.124, 10.429], [1.449, 5.031, 6.992], [4.347, 2.944, 7.46], [5.024, 13.337, 7.966], [8.711, 6.812, 5.867], [0.98, 6.796, 13.619], [13.325, 8.694, 0.634], [7.558, 9.153, 2.706], [4.215, 11.47, 4.906], [5.479, 12.016, 1.533], [4.864, 6.329, 6.854], [8.745, 5.268, 13.242], [0.367, 11.963, 12.03], [10.316, 9.23, 4.968], [12.073, 13.537, 8.141], [7.344, 4.143, 2.437], [10.079, 1.576, 2.01], [8.034, 1.163, 6.193], [11.981, 8.041, 8.583], [0.65, 8.602, 10.661], [5.013, 6.502, 4.251], [4.719, 1.604, 10.804], [9.925, 11.29, 10.045], [10.818, 1.622, 8.387], [5.085, 9.619, 7.53], [13.407, 10.182, 3.454]], "S": [[9.26, 8.899, 6.906], [7.291, 13.063, 2.373], [13.419, 6.921, 10.074], [6.064, 4.213, 4.298], [2.623, 6.576, 1.24], [2.507, 12.105, 11.436], [9.058, 10.624, 3.798], [12.313, 10.249, 5.386], [3.646, 1.153, 12.732], [5.561, 13.685, 10.1], [8.622, 1.408, 8.463], [13.756, 5.929, 5.853], [13.622, 13.887, 6.574], [6.83, 7.913, 4.635], [13.37, 5.101, 1.872], [0.202, 3.746, 8.359], [0.18, 8.139, 3.128], [10.621, 9.162, 10.371], [12.241, 10.566, 1.646], [5.302, 10.344, 3.007], [6.642, 2.668, 11.071], [0.177, 2.395, 4.147], [10.384, 7.147, 4.222], [3.568, 9.427, 5.945], [4.416, 4.787, 13.029], [5.664, 11.09, 13.564], [10.876, 12.818, 11.363], [4.393, 10.088, 9.605], [6.178, 7.761, 8.046]], "Se": [[13.335, 9.869, 12.235], [2.723, 3.017, 1.856], [3.045, 2.516, 9.412], [8.022, 13.992, 12.81], [6.319, 2.393, 1.035], [9.455, 10.336, 13.842], [1.102, 11.805, 3.757], [3.671, 13.505, 1.809], [0.3, 13.253, 14.061], [2.296, 9.96, 0.471], [0.681, 10.039, 8.72], [5.513, 1.058, 6.38], [2.849, 6.484, 8.199], [11.241, 2.837, 6.185], [9.467, 3.509, 3.314], [2.701, 12.934, 7.637], [2.932, 3.698, 5.679], [7.609, 11.114, 10.531], [6.199, 4.448, 7.837]], "Te": [[7.629, 7.121, 11.578], [11.298, 6.934, 13.68], [7.308, 6.349, 1.229], [13.74, 1.391, 11.083], [6.607, 11.617, 6.703], [11.081, 13.788, 3.608], [10.502, 5.711, 8.4], [2.771, 7.721, 11.787], [11.217, 2.302, 13.878], [11.57, 3.035, 10.455], [10.29, 11.773, 7.551], [0.756, 4.154, 12.605]]}}, "run_times": ["melt and quench on a learned NEP in LAMMPS, and an anneal on PET-MAD-S 1.6, 6 runs (100 atoms): 1,098 to 1,156 s each on 4 vCPUs (AMD EPYC).", "r²SCAN+rVV10 relaxation in VASP, 6 runs (100 atoms): 252 to 1,296 s each on 16 vCPUs (AMD EPYC, Intel Xeon).", "r²SCAN response to a field in VASP, 4 runs (100 atoms): 1,763 to 4,124 s each on 16 vCPUs (AMD EPYC, Intel Xeon).", "r²SCAN+rVV10 force constants in VASP, 4 runs (100 atoms): 565 to 999 s each on 16 vCPUs (AMD EPYC).", "r²SCAN+rVV10 elastic constants in VASP, 6 runs (100 atoms): 629 to 1,325 s each on 16 vCPUs (AMD EPYC, Intel Xeon).", "HSE06 levels in VASP, 4 runs (100 atoms): 194 to 246 s each on 16 vCPUs (AMD EPYC).", "r²SCAN optical spectrum in VASP, 4 runs (100 atoms): 544 to 1,343 s each on 16 vCPUs (AMD EPYC, Intel Xeon)."]}